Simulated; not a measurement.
{"series": "Ta(CH3O)* + H* → Ta* + CH3OH*, on the clean faces of conductors", "what_changes": "the face", "about": "These values are gathered from the members' own records, and the series may have further members that aren't given here. A pair of members is compared in the methods that have both. The methods disagree on it if two put it in opposite orders, each by more than any stated margin, and it's otherwise too close to tell if one is within that margin. Signs are counted likewise. A percentage is null where the mean size is within the margin. Agreement between methods doesn't show that they're right.", "quantities": [{"quantity": "the reaction's energy, in eV", "methods_and_checks": ["Plane-wave PAW DFT. rev-vdW-DF2 made the structures and vibrations, from starts that learned potentials proposed, and r²SCAN+rVV10, optB88-vdW and RPBE are single points on those structures. optB88-vdW is close kin to rev-vdW-DF2, so their agreement shows little, and RPBE has no dispersion, so it binds large fragments too weakly. A star marks what is adsorbed. Each fragment is alone in its cell on a clean face, where a film that grows is crowded and rough. Energies are electronic, with no zero-point energy unless they say so. Against 9 binding energies of H, O and small molecules on Ru, Rh and Ir, derived from measurements, the mean absolute error was 0.33 eV (29% of the mean size) in rev-vdW-DF2, 0.49 (43%) in r²SCAN+rVV10, 0.33 (29%) in optB88-vdW and 0.29 (25%) in RPBE. In rev-vdW-DF2, all of them were too strong. RPBE's error is mostly that of NH₃ and two alkanes, which it binds too weakly or not at all. In rev-vdW-DF2, 7 differences between them of over 0.2 eV (0.61 on average) were 25% off, and 100% had the right sign. So rev-vdW-DF2 missed our pass mark (0.2 eV and 25%, with differences under 50% off and 85% right in sign). Trends between faces are barely tested. No measured case had a halogen, a precursor or a large ligand, or was on Mo or a compound. In all 26 whole reactions that were checked against tabulated enthalpies (of metal halides, carbonyls and RuO₄), all four methods put the way from the gaseous precursor to the film too far uphill, by a mean 1.6 to 1.9 eV a molecule (47% to 57% of the mean size). Their spread doesn't show this error, and how it's shared among the steps is unknown."], "members": [{"member": "Al₃Ta(110)", "rev-vdW-DF2": 1.39, "r²SCAN+rVV10": 1.58, "optB88-vdW": 1.45, "RPBE": 1.54}, {"member": "TaSi₂(10-12)", "rev-vdW-DF2": 2.19, "r²SCAN+rVV10": 2.35, "optB88-vdW": 2.2, "RPBE": 2.3}, {"member": "ε-TaN(10-11)", "rev-vdW-DF2": 2.29, "r²SCAN+rVV10": 2.41, "optB88-vdW": 2.31, "RPBE": 2.51}], "agreement": {"margin": 0.05, "all methods but RPBE": {"on_each_member's_sign": {"agree": 3, "disagree": 0}, "on_each_pair's_order": {"agree": 3, "disagree": 0}}, "all methods": {"on_each_member's_sign": {"agree": 3, "disagree": 0}, "on_each_pair's_order": {"agree": 3, "disagree": 0}}, "r²SCAN+rVV10 against rev-vdW-DF2": {"on_each_member's_sign": {"agree": 3, "disagree": 0}, "on_each_pair's_order": {"agree": 3, "disagree": 0}, "mean_difference": 0.157, "mean_absolute_difference_as_percent_of_the_mean_size": 8.0, "mean_absolute_difference_in_changes_between_members_as_percent_of_their_mean_size": 7.8}, "optB88-vdW against rev-vdW-DF2": {"on_each_member's_sign": {"agree": 3, "disagree": 0}, "on_each_pair's_order": {"agree": 3, "disagree": 0}, "mean_difference": 0.03, "mean_absolute_difference_as_percent_of_the_mean_size": 1.5, "mean_absolute_difference_in_changes_between_members_as_percent_of_their_mean_size": 5.6}, "RPBE against rev-vdW-DF2": {"on_each_member's_sign": {"agree": 3, "disagree": 0}, "on_each_pair's_order": {"agree": 3, "disagree": 0}, "mean_difference": 0.16, "mean_absolute_difference_as_percent_of_the_mean_size": 8.2, "mean_absolute_difference_in_changes_between_members_as_percent_of_their_mean_size": 12.2}}}, {"quantity": "the barrier, as the rise from the reactants to the highest of them, the top and the products, in eV", "methods_and_checks": ["Plane-wave PAW DFT. rev-vdW-DF2 made the structures and vibrations, from starts that learned potentials proposed, and r²SCAN+rVV10, optB88-vdW and RPBE are single points on those structures. optB88-vdW is close kin to rev-vdW-DF2, so their agreement shows little, and RPBE has no dispersion, so it binds large fragments too weakly. A star marks what is adsorbed. Each fragment is alone in its cell on a clean face, where a film that grows is crowded and rough. Energies are electronic, with no zero-point energy unless they say so. Against 15 barriers of small molecules on Ru, Rh, Ir and NiAl, derived from measurements (three are those of functionals that match molecular beams, one of them RPBE), the mean absolute error was 0.41 eV (46% of the mean size) in rev-vdW-DF2, 0.50 (55%) in r²SCAN+rVV10, 0.35 (39%) in optB88-vdW and 0.16 (18%) in RPBE. On average rev-vdW-DF2 put the 7 from the gas 0.56 eV (77%) too low, the 5 splittings on the surface 0.29 eV (31%) too low and the 3 recombinations 0.28 eV (22%) too high. In rev-vdW-DF2, 29 differences between them of over 0.2 eV (0.87 on average) were 58% off, and 86% had the right sign. So rev-vdW-DF2 missed our pass mark (0.2 eV and 25%, with differences under 50% off and 85% right in sign). RPBE met it. Trends between faces are barely tested. No measured case had a halogen, a precursor or a large ligand, or was on Mo or a silicide. In all 26 whole reactions that were checked against tabulated enthalpies (of metal halides, carbonyls and RuO₄), all four methods put the way from the gaseous precursor to the film too far uphill, by a mean 1.6 to 1.9 eV a molecule (47% to 57% of the mean size). Their spread doesn't show this error, and how it's shared among the steps is unknown."], "members": [{"member": "Al₃Ta(110)", "note": "On the lowest proposed path DFT couldn't converge this step's saddle, so the barrier is only an estimate, which may be too high or too low.", "rev-vdW-DF2": 1.83, "r²SCAN+rVV10": 2.1, "optB88-vdW": 1.87, "RPBE": 2.05}, {"member": "TaSi₂(10-12)", "rev-vdW-DF2": 2.3, "r²SCAN+rVV10": 2.5, "optB88-vdW": 2.3, "RPBE": 2.3}, {"member": "ε-TaN(10-11)", "note": "On the lowest proposed path DFT couldn't converge this step's saddle, so the barrier is only an estimate, which may be too high or too low.", "rev-vdW-DF2": 3.12, "r²SCAN+rVV10": 3.31, "optB88-vdW": 3.15, "RPBE": 3.3}], "agreement": {"margin": 0.05, "all methods but RPBE": {"on_each_member's_sign": {"agree": 3, "disagree": 0}, "on_each_pair's_order": {"agree": 3, "disagree": 0}}, "all methods": {"on_each_member's_sign": {"agree": 3, "disagree": 0}, "on_each_pair's_order": {"agree": 3, "disagree": 0}}, "r²SCAN+rVV10 against rev-vdW-DF2": {"on_each_member's_sign": {"agree": 3, "disagree": 0}, "on_each_pair's_order": {"agree": 3, "disagree": 0}, "mean_difference": 0.22, "mean_absolute_difference_as_percent_of_the_mean_size": 9.1, "mean_absolute_difference_in_changes_between_members_as_percent_of_their_mean_size": 6.2}, "optB88-vdW against rev-vdW-DF2": {"on_each_member's_sign": {"agree": 3, "disagree": 0}, "on_each_pair's_order": {"agree": 3, "disagree": 0}, "mean_difference": 0.0233, "mean_absolute_difference_as_percent_of_the_mean_size": 1.0, "mean_absolute_difference_in_changes_between_members_as_percent_of_their_mean_size": 3.1}, "RPBE against rev-vdW-DF2": {"on_each_member's_sign": {"agree": 3, "disagree": 0}, "on_each_pair's_order": {"agree": 3, "disagree": 0}, "mean_difference": 0.133, "mean_absolute_difference_as_percent_of_the_mean_size": 5.5, "mean_absolute_difference_in_changes_between_members_as_percent_of_their_mean_size": 17.1}}}]}